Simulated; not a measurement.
{"formula": "AgSCN", "space_group": "C2/c", "property": "band gap under pressure", "method": {"name": "r²SCAN, from cells of slightly less and more volume with the shape and atoms relaxed, at 0 K", "program": "dft", "known_error": "In our tests of r²SCAN on nine mostly stiff crystals without moments, the gap's dE/d ln V was on average 1.0 eV from the measured one and its dE/dP 7 meV per GPa, though a soft crystal's error per GPa can be many times that."}, "notes": ["The remaining notes are on the crystal's structure and ground state.", "r²SCAN puts Cu's and Ag's filled d levels too high, so such a compound's gap is typically 0.6 to 1.1 eV too narrow, and can close."], "structure": {"cell": {"a": 8.751, "b": 8.066, "c": 8.129, "beta": 94.13}, "sites": [["Ag", "8f", 0.0955, 0.1426, 0.0996], ["C", "8f", 0.1426, 0.3936, 0.6103], ["N", "8f", 0.0574, 0.2978, 0.5478], ["S", "8f", 0.239, 0.0314, 0.8024]], "relaxed_in": "r²SCAN", "starting_structure": "a measured one from the Crystallography Open Database"}, "values": {"gap_slope_with_pressure_meV_per_GPa": -132, "gap_slope_with_log_volume_eV": 2.61, "least_direct_gap_slope_with_log_volume_eV": 2.81, "hydrostatic_bulk_modulus_GPa": 19.8}, "ground_state": {"method": "r²SCAN", "program": "dft", "energy_above_hull_meV_per_atom": 268, "band_gap_eV": 2.69, "magnetic_order": "none"}, "notes_on_the_results": {"notes": ["With 2% less and more volume (steps of 0.02 in ln V), and the shape and atoms relaxed, the pressure changes by +0.43 and −0.36 GPa, which is a bulk modulus of 19.8 GPa. Each 1% of volume changes a by 0.51%, b by 0.31% and c by 0.24%, and the angles too.", "The r²SCAN gap changes by −52 meV when squeezed and by +52 meV when stretched, so dE/d ln V is 2.61 eV and dE/dP is −132.2 meV per GPa.", "The least direct gap changes by −57 meV when squeezed and by +55 meV when stretched, so its dE/d ln V is 2.81 eV and its dE/dP is −142.2 meV per GPa."]}, "run_times": {"this_property": ["r²SCAN relaxation in a fixed cell, 9 runs (16 atoms, 147 k-points): from 31 s (7 steps) to 2.2 min (10 steps) on 16 vCPUs (AMD EPYC), summing to 9.4 min.", "r²SCAN single point with band energies, 3 runs (16 atoms, 32 k-points, bands at 53 k-points): 10 to 11 s each on 16 vCPUs (AMD EPYC), summing to 32 s.", "Together these used 2.7 vCPU-hours."]}}